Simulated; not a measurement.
{"formula": "K2TlGaF6", "space_group": "R-3", "property": "relaxed structure and formation energy", "method": {"name": "r²SCAN", "program": "our DFT code", "known_error": "On oxides and halides in our tests, it missed measured formation enthalpies by 0.07 eV per atom and volumes by 1% on average. Its competing phases and elements may have used any of our builds. Put on one zero, their energies agreed within 0.13 meV per atom in nine of ten, but about one magnetic run in fifty ended in another state."}, "notes": ["A learned potential took the relaxation's first steps, and DFT finished it. No distortion of lower symmetry was looked for, except any that an order of spins or orbitals brings, so the crystal may be unstable against one.", "The values with spin–orbit coupling rest on a further run, with no atom moved. All the others leave it out. In our tests on six compounds, our DFT code and VASP differed by 0.01 eV per atom on average in the coupling's effect on the formation energy.", "The hull is built from a list of measured and predicted phases of these elements, in the same method. Most of those were relaxed by a learned potential and then loosely by DFT, which in a few left the potential's cell as it was.", "Without spin–orbit coupling, which lowers free atoms of Tl, Pb, Bi and Po, the cohesive energy is too high.", "The formation energy is relative to bcc K, hcp Tl, α-Ga and F₂ molecules.", "Without spin–orbit coupling, the gap in r²SCAN of a halide of Tl or Pb is typically about 10% too narrow.", "With spin–orbit coupling a gap in r²SCAN is usually too narrow, so it needn't be nearer the real one than the gap without."], "structure": {"cell": {"a": 6.395, "c": 14.546}, "sites": [["K", "6c", 0, 0, 0.2634], ["Tl", "3a", 0, 0, 0], ["Ga", "3b", 0, 0, 0.5], ["F", "18f", 0.0323, 0.2569, 0.5759]], "relaxed_in": "r²SCAN", "before_relaxation": {"source": "a calculated one from the Alexandria database", "space_group": "R-3", "cell": {"a": 6.482, "c": 14.942}, "sites": [["K", "6c", 0, 0, 0.2642], ["Tl", "3a", 0, 0, 0], ["Ga", "3b", 0, 0, 0.5], ["F", "18f", 0.0333, 0.2583, 0.5753]]}}, "values": {"formation_energy_eV_per_atom": -2.81, "energy_above_hull_meV_per_atom": 25, "cohesive_energy_eV_per_atom": 4.0, "band_gap_eV": 5.12, "gap_is_direct": false, "least_direct_gap_eV": 5.4, "density_g_per_cm3": 4.51, "volume_Å3_per_atom": 17.17, "magnetic_order": "none", "formation_energy_with_spin_orbit_eV_per_atom": -2.79, "band_gap_with_spin_orbit_eV": 4.89, "least_direct_gap_with_spin_orbit_eV": 5.17, "dimensions_of_bonding": 3, "is_polar": false, "nearest_neighbours_Å": {"Ga–F": 1.9, "K–F": 2.63, "Tl–F": 2.7}, "neighbours": {"K": "9 F (3 at 2.63, 3 at 2.80 and 3 at 3.44 Å) and 1 Ga at 3.44 Å [3 more F at 3.85 Å]", "Tl": "6 F at 2.70 Å [TlF₆ octahedron, angles 82 to 98°]", "Ga": "6 F at 1.90 Å [GaF₆ octahedron]", "F": "1 Ga at 1.90 Å, 3 K (1 at 2.63, 1 at 2.80 and 1 at 3.44 Å) and 1 Tl at 2.70 Å"}, "shortest_distances_of_other_pairs_Å": {"K–Tl": 3.83}, "lowest_mixture_of_other_formulas": [{"formula": "K3GaF6", "space_group": "I4/m", "share_of_atoms": 0.5, "formation_energy_eV_per_atom": -3.061}, {"formula": "KTl2GaF6", "space_group": "I4/m", "share_of_atoms": 0.5, "formation_energy_eV_per_atom": -2.607, "structure_is_by_analogy": true}], "energy_above_that_mixture_meV_per_atom": 25}, "notes_on_the_results": {"notes": ["Through its 6 F, Tl shares corners with 6 Ga. Through its 6 F, Ga shares corners with 6 Tl. That count leaves out K.", "Another structure of this formula, one from the Materials Project in space group Fm-3m, lies 45 meV per atom above the crystal.", "No moments survive from a start with parallel spins.", "The band gap is indirect, from the zone-boundary point k = (0, 0.5, 1) to the zone-boundary point k = (0, 0, 1.5). The least direct gap lies at the zone-boundary point k = (0, 0, 1.5). Here k is in the reciprocal axes of the conventional cell."]}, "run_times": {"relaxation_and_ground_state": ["The learned potential PET-MAD, first guess at the structure, which DFT may not use (10 atoms): 17 s on 4 vCPUs (Intel Xeon).", "Our DFT code, r²SCAN single point, 3 runs (10 atoms): from 4 s (50 k-points) to 12 s (6×6×6 k-mesh) on 4 vCPUs (Intel Xeon), summing to 23 s.", "Our DFT code, r²SCAN relaxation (10 atoms, 4×4×4 k-mesh, 4 steps): 8 s on 4 vCPUs (Intel Xeon).", "Our DFT code, r²SCAN single point with band energies, 2 runs (10 atoms, 4×4×4 k-mesh): 9 s (bands at 33 k-points) and 11 s (bands at 80 k-points) on 4 vCPUs (Intel Xeon).", "Our DFT code, r²SCAN+SOC single point with band energies, 2 runs (10 atoms, 50 k-points): 6 s (bands at 9 k-points) and 7 s (with a search for the band edges over many further k-points) on 16 vCPUs (Intel Xeon).", "Together these used 8.0 vCPU-minutes."]}}